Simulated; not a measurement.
{"formula": "NiClF3", "space_group": "P1", "property": "relaxed structure and formation energy", "method": {"name": "r²SCAN+U+rVV10 (U = 2.4 eV on Ni)", "program": "dft", "known_error": "On oxides and halides with a U in our tests, it missed measured formation enthalpies by 0.03 eV per atom and volumes by 2% on average; but in 131 F-rich crystals, r²SCAN+rVV10, mostly without a U, made every volume smaller than the measured one, by 6% on average. Its competing phases and elements may have used any of our builds. Put on one zero, their energies agreed within 0.13 meV per atom in nine of ten, but about one magnetic run in fifty ended in another state."}, "notes": ["DFT took every step of the relaxation. No distortion of lower symmetry was looked for, except any that an order of spins or orbitals brings, so the crystal may be unstable against one.", "The hull is built from a list of measured and predicted phases of these elements, in the same method. Most of those were relaxed by a learned potential and then loosely by DFT, which in a few left the potential's cell as it was.", "The energies of the metals with a U, and of O₂, F₂ and Cl₂, each have a shift that is fitted to measured formation enthalpies.", "In our tests on fluorides of Cr and Co, the method favoured the metal's higher valence by about 0.2 eV per metal atom, which bears on the energy above the hull.", "A label such as Ni1 counts that element's sites, in the structure's order.", "The formation energy is relative to Ni's fitted energy, Cl₂'s fitted energy and F₂'s fitted energy.", "Our list of phases has no other structure of this formula, so none was compared.", "Its gap is called direct or indirect in the zone of the magnetic cell, which is twice as large as the crystal's primitive cell and folds its bands.", "In our tests on five chlorides and bromides, the gap in r²SCAN with a U was up to 1.5 eV too narrow. We have tested no fluoride, whose gap may be several eV too narrow.", "r²SCAN+U+rVV10 can choose the wrong magnetic order, or give one to a crystal that really has none."], "caution": "Some of these results are doubtful; see the notes after them.", "structure": {"cell": {"a": 5.021, "b": 5.067, "c": 7.253, "alpha": 83.2, "beta": 81.82, "gamma": 61.09}, "sites": [["Ni", "1a", 0, 0, 0], ["Ni", "1a", 0.329, 0.336, 0.0026], ["Cl", "1a", 0.623, 0.5278, 0.4192], ["Cl", "1a", 0.6526, 0.7855, 0.5861], ["F", "1a", -0.0066, 0.681, 0.1395], ["F", "1a", 0.0417, 0.2983, 0.8575], ["F", "1a", 0.2634, 0.0127, 0.1428], ["F", "1a", 0.3406, 0.6674, 0.852], ["F", "1a", 0.6375, 0.2849, 0.158], ["F", "1a", 0.7077, 0.0335, 0.8592]], "relaxed_in": "r²SCAN+U+rVV10 (U = 2.4 eV on Ni)", "before_relaxation": {"source": "a calculated one from the Alexandria database", "space_group": "P1", "cell": {"a": 5.181, "b": 5.188, "c": 7.11, "alpha": 83.99, "beta": 82.64, "gamma": 62.16}, "sites": [["Ni", "1a", 0, 0, 0], ["Ni", "1a", 0.333, 0.3398, 0.001], ["Cl", "1a", 0.6377, 0.5258, 0.4138], ["Cl", "1a", 0.6752, 0.7657, 0.5921], ["F", "1a", 0.0024, 0.6827, 0.1435], ["F", "1a", 0.0423, 0.2917, 0.8548], ["F", "1a", 0.2571, 0.0195, 0.1471], ["F", "1a", 0.3086, 0.6827, 0.8364], ["F", "1a", 0.6421, 0.2804, 0.1658], ["F", "1a", 0.7028, 0.0395, 0.8566]]}}, "values": {"formation_energy_eV_per_atom": -1.439, "energy_above_hull_meV_per_atom": 124, "band_gap_eV": 0.43, "gap_is_direct": false, "least_direct_gap_eV": 0.49, "density_g_per_cm3": 3.15, "volume_Å3_per_atom": 15.96, "magnetic_order": "antiferromagnetic", "kind_of_order_is_decided_in_this_method": true, "net_moment_μB_per_formula_unit": 0.0, "dimensions_of_bonding": 2, "is_polar": true, "nearest_neighbours_Å": {"Ni–F": 1.81, "Cl–Cl": 1.95}, "neighbours": {"Ni1": "6 F at 1.81 to 2.01 Å [NiF₆ octahedron, uneven bonds, angles 82 to 94°]", "Ni2": "6 F at 1.91 to 2.01 Å [NiF₆ octahedron, angles 77 to 98°]", "Cl1 and Cl2": "1 Cl at 1.95 Å", "F1, F2, F3, F4, F5 and F6": "2 Ni at 1.81 to 2.01 Å (97 to 101° apart)"}, "shortest_distances_of_other_pairs_Å": {"Ni–Ni": 2.89}, "lowest_mixture_of_other_formulas": [{"formula": "NiF2", "space_group": "P4_2/mnm", "share_of_atoms": 0.6, "formation_energy_eV_per_atom": -2.294, "structure_is_from": "the Materials Project"}, {"formula": "ClF3", "space_group": "Pnma", "share_of_atoms": 0.229, "formation_energy_eV_per_atom": -0.684, "structure_is_from": "the Materials Project"}, {"formula": "(ClF)(Cl2)2", "space_group": "Cm", "share_of_atoms": 0.171, "formation_energy_eV_per_atom": -0.176, "structure_is_from": "Alexandria"}], "energy_above_that_mixture_meV_per_atom": 124}, "notes_on_the_results": {"notes": ["Through its 6 F, each Ni shares edges with 3 Ni. That count leaves out Cl.", "The strongest bonds, judged by their lengths, form layers and separate Cl₂ groups, and the shortest contact between those is Cl–F at 2.35 Å.", "Occupations of the d shells' natural orbitals, out of 1 for each spin, with U = 2.4 eV on Ni: Ni1, majority 1.00 × 3, 0.99, 0.49 and minority 1.00 × 3, 0.30, 0.20; Ni2, majority 1.00 × 3, 0.99, 0.91 and minority 1.00, 0.99 × 2, 0.13, 0.12.", "The electrons with a U may settle in several states, and this is the lowest that a search found in this cell."]}, "run_times": {"relaxation_and_ground_state": ["The learned potential PET-OMat, first guess at the structure, which DFT may not use (10 atoms): 7 s on 4 vCPUs (AMD EPYC).", "r²SCAN+U+rVV10 single point, 83 runs: from 6 s (20 atoms, 18 k-points, spin-polarised, light settings) to 49 s (20 atoms, 112 k-points, spin-polarised, light settings) on 16 vCPUs, summing to 35 min.", "r²SCAN+U+rVV10 search for the lowest filling of the orbitals, 6 runs (spin-polarised, light settings): from 50 s (20 atoms, 8 k-points) to 5.0 min (10 atoms, 18 k-points) on 4 vCPUs (Intel Xeon), summing to 16 min.", "r²SCAN+U+rVV10 relaxation, 24 runs (spin-polarised): from 22 s (10 atoms, 120 k-points, 2 steps) to 4.3 min (20 atoms, 120 k-points, 9 steps) on 16 vCPUs, summing to 47 min.", "r²SCAN+U+rVV10 single point with band energies, 2 runs (20 atoms, 120 k-points, spin-polarised): 61 s (bands at 68 k-points) and 2.2 min (bands at 216 k-points) on 16 vCPUs (Intel Xeon).", "Together these used 24 vCPU-hours."]}}